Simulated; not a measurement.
{"formula": "FePt6Al", "space_group": "P4/mmm", "property": "relaxed structure and formation energy", "method": {"name": "r²SCAN", "program": "our DFT code", "known_error": "On magnetic metals in our tests, it missed measured formation enthalpies by 0.08 eV per atom and volumes by 2% on average. Its competing phases and elements may have used any of our builds. Put on one zero, their energies agreed within 0.13 meV per atom in nine of ten, but about one magnetic run in fifty ended in another state."}, "notes": ["A learned potential took the relaxation's first steps, and DFT finished it. No distortion of lower symmetry was looked for, except any that an order of spins or orbitals brings, so the crystal may be unstable against one.", "The values with spin–orbit coupling rest on a further run, with no atom moved and the spins started along c. All the others leave it out. In our tests on six compounds, our DFT code and VASP differed by 0.01 eV per atom on average in the coupling's effect on the formation energy.", "The hull is built from a list of measured and predicted phases of these elements, in the same method. Most of those were relaxed by a learned potential and then loosely by DFT, which in a few left the potential's cell as it was.", "In our tests the cohesive energies of 22 transition metals missed by 0.4 eV per atom on average, and a compound carries its elements' errors in proportion.", "The states at the Fermi level are averaged over about 0.1 eV.", "A label such as Pt1 counts that element's sites, in the structure's order.", "The formation energy is relative to ferromagnetic bcc Fe, fcc Pt and fcc Al.", "Our list of phases has no other structure of this formula, so none was compared.", "r²SCAN puts the magnetic metals Cr, Fe and Co too low in energy beside many of their compounds, so one that has been made can seem unstable, most of all where that element is among its competing phases. In our tests, the formation energies of CoSb, Co₂P, Zr₂Co, HfCo₂, FeGe, FeSi and Cr₃Si lay about 0.1 to 0.2 eV per atom above measured ones, but those of Pt's alloys with Cr or Fe (CrPt₃, FePt, FePt₃ and Fe₃Pt) lay about as far below.", "r²SCAN can give a metal moments that are too large, or that the real one lacks, and can choose the wrong order."], "structure": {"cell": {"a": 3.885, "c": 7.785}, "sites": [["Fe", "1a", 0, 0, 0], ["Pt", "1c", 0.5, 0.5, 0], ["Pt", "1d", 0.5, 0.5, 0.5], ["Pt", "4i", 0, 0.5, 0.2498], ["Al", "1b", 0, 0, 0.5]], "relaxed_in": "r²SCAN", "before_relaxation": {"source": "a calculated one from the Alexandria database", "space_group": "P4/mmm", "cell": {"a": 3.921, "c": 7.831}, "sites": [["Fe", "1a", 0, 0, 0], ["Pt", "1c", 0.5, 0.5, 0], ["Pt", "1d", 0.5, 0.5, 0.5], ["Pt", "4i", 0, 0.5, 0.2485], ["Al", "1b", 0, 0, 0.5]]}}, "values": {"formation_energy_eV_per_atom": -0.509, "energy_above_hull_meV_per_atom": 8, "cohesive_energy_eV_per_atom": 5.8, "band_gap_eV": 0.0, "states_at_fermi_level_per_eV_per_atom": 0.67, "unenhanced_sommerfeld_coefficient_mJ_per_K2_per_mol_of_atoms": 1.58, "density_g_per_cm3": 17.71, "volume_Å3_per_atom": 14.69, "magnetic_order": "antiferromagnetic", "kind_of_order_is_decided_in_this_method": true, "net_moment_μB_per_formula_unit": 0.0, "formation_energy_with_spin_orbit_eV_per_atom": -0.485, "band_gap_with_spin_orbit_eV": 0.0, "states_at_fermi_level_with_spin_orbit_per_eV_per_atom": 0.72, "dimensions_of_bonding": 3, "is_polar": false, "nearest_neighbours_Å": {"Fe–Pt": 2.75, "Pt–Al": 2.75, "Pt–Pt": 2.75}, "neighbours": {"Fe": "12 Pt at 2.75 Å [cuboctahedron]", "Pt1": "4 Fe at 2.75 Å and 8 Pt at 2.75 Å [cuboctahedron]", "Pt2": "4 Al at 2.75 Å and 8 Pt at 2.75 Å [cuboctahedron]", "Pt3": "8 Pt at 2.75 Å, 2 Fe at 2.75 Å and 2 Al at 2.75 Å [cuboctahedron]", "Al": "12 Pt at 2.75 Å [cuboctahedron]"}, "shortest_distances_of_other_pairs_Å": {"Fe–Fe": 3.88, "Al–Al": 3.88, "Fe–Al": 3.89}, "lowest_mixture_of_other_formulas": [{"formula": "Pt3Al", "space_group": "P4/mbm", "share_of_atoms": 0.5, "formation_energy_eV_per_atom": -0.736, "structure_is_from": "the Materials Project"}, {"formula": "FePt3", "space_group": "Pm-3m", "share_of_atoms": 0.5, "formation_energy_eV_per_atom": -0.297, "structure_is_from": "the Materials Project"}], "energy_above_that_mixture_meV_per_atom": 8}, "run_times": {"relaxation_and_ground_state": ["The learned potential PET-OMat, first guess at the structure, which DFT may not use (8 atoms): 12 s on 4 vCPUs (AMD EPYC).", "Our DFT code, r²SCAN single point, 11 runs: from 8 s (8 atoms, 392 k-points, spin-polarised, light settings) to 26 s (16 atoms, 200 k-points, spin-polarised, light settings) on 4 vCPUs (AMD EPYC), summing to 2.8 min.", "Our DFT code, r²SCAN single point, 4 runs (16 atoms, spin-polarised): from 11 s (192 k-points, light settings) to 26 s (400 k-points) on 16 vCPUs (AMD EPYC), summing to 64 s.", "Our DFT code, r²SCAN relaxation, 2 runs (spin-polarised): 12 s (8 atoms, 300 k-points, 5 steps) and 25 s (16 atoms, 160 k-points, 4 steps) on 16 vCPUs (AMD EPYC).", "Our DFT code, r²SCAN single point with band energies (16 atoms, 400 k-points, bands at 190 k-points, spin-polarised): 57 s on 16 vCPUs (AMD EPYC).", "Our DFT code, r²SCAN single point with density of states (16 atoms, 72 k-points, 576-point k-mesh for the density of states, spin-polarised): 24 s on 16 vCPUs (AMD EPYC).", "Our DFT code, r²SCAN+SOC single point with density of states (16 atoms, 72 k-points, 576-point k-mesh for the density of states): 79 s on 16 vCPUs (AMD EPYC).", "Together these used 82 vCPU-minutes."]}}